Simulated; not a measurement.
{"formula": "NiMn2O4", "space_group": "Imma", "property": "lattice thermal conductivity", "of": {"temperature_K": 300}, "method": {"name": "the phonons' Boltzmann equation with three-phonon, four-phonon and isotope scattering but none by spins, and wave-like tunnelling between branches, on forces from r²SCAN+U", "program": "The DFT code, phono3py 4.13 and FourPhonon 1.3, with our own scripts for the force constants", "known_error": "In our test of r²SCAN near 300 K on 44 crystals that are bonded in three dimensions, it lay typically 13% above single crystals' measured values and 50% above polycrystals', and one in ten was off by a factor of 2. None of those was a metal or a magnet, or held hydrogen."}, "notes": ["The conductivity is a mean over directions, for the perfect lattice as it is at 0 K, whether or not that survives to this temperature.", "The force constants were fitted to the forces in 100 randomly displaced supercells, with Born charges found by perturbation theory with PBEsol+U, on the crystal as relaxed in that, with a U of 3.9 eV on Mn and 6.2 eV on Ni.", "The forces are those of the ferrimagnetic state that was calculated, at 0 K. Heat that the spins carry is left out, and so is their scattering of phonons. That scattering would lower the lattice's part, above all where the spins are disordered. In our test at 300 K, MnF₂, MnO and MnTe, and NiO and Fe₂O₃ with a U, came out at 0.7 to 1.4 times their measured conductivities, but Cr₂O₃ at 3.4 times.", "The strongest bonds set the cubic forces' share, which says little of a loosely held atom.", "The carriers' medians are weighted by the heat that each mode carries, and that of the free path needn't be the product of the other two. These medians follow whichever modes still carry the heat, so more scattering can raise them.", "Branches are counted from the lowest at each wavevector.", "The phonons' mesh has 490 wavevectors, and a listed mode's share of the heat is that of all its equivalent wavevectors together. The modes nearest Γ also stand for the longer waves that the mesh misses, so their shares, and those of the lowest frequencies, depend on the mesh.", "Tunnelling between branches is in the conductivity, and is left out of the shares of the heat and of the medians.", "The crystal is taken as perfectly ordered, and any mixing of its elements on one kind of site, as in a solid solution, would usually lower the conductivity, and greatly if their masses differ widely.", "An element's sites are numbered in the order in which the structure lists them.", "The heat capacity and the diffusivity too are the vibrations' alone.", "Wavevectors q are in the reciprocal axes of the conventional cell.", "The remaining notes are on the crystal's structure and ground state.", "In our tests on oxides, the gap in r²SCAN with a U missed measured ones by 0.5 eV on average, and was about as often too wide as too narrow.", "r²SCAN+U can choose the wrong magnetic order, or give one to a crystal that really has none."], "values": {"conductivity_W_per_m_K": 20, "conductivity_by_axis_W_per_m_K": {"a": 23, "b": 18, "c": 18}, "isotopically_pure_conductivity_W_per_m_K": 20, "conductivity_in_100_nm_grains_W_per_m_K": 10, "conductivity_by_axis_within_one_100_nm_grain_W_per_m_K": {"a": 13, "b": 9.2, "c": 9.2}, "frequency_below_which_heat_is_carried_in_100_nm_grains_cm-1": {"50%": 104, "90%": 307}, "percent_of_heat_by_the_lowest_three_branches_in_100_nm_grains": 67, "lattice_thermal_diffusivity_mm2_per_s": 6.6, "isochoric_heat_capacity_MJ_per_m3_K": 2.99, "heat_carriers": {"median_free_path_nm": 82, "median_speed_km_per_s": 3.6, "median_lifetime_ps": 22, "percent_of_heat_capacity_that_carries_half_the_heat": 0.95}, "frequency_below_which_heat_is_carried_cm-1": {"50%": 80, "90%": 232}, "percent_of_heat_by_frequency_cm-1": {"0 to 50": 20, "50 to 100": 46, "100 to 150": 16, "150 to 200": 4, "200 to 250": 4, "250 to 300": 3, "300 to 350": 2, "over 350": 4}, "percent_of_heat_by_branch": {"1": 23, "2": 33, "3": 25, "4": 2, "5": 1, "6": 1, "7 to 42": 14}, "modes_that_carry_the_most_heat": [{"branch": 3, "at": "q = (0, 1/7, 0)", "equivalent_wavevectors": 2, "frequency_cm-1": 55, "speed_km_per_s": 6.7, "lifetime_ps": 73, "percent_of_heat": 3.6}, {"branch": 3, "at": "q = (1/7, 0, 0)", "equivalent_wavevectors": 2, "frequency_cm-1": 60, "speed_km_per_s": 7.1, "lifetime_ps": 49, "percent_of_heat": 2.7}, {"branch": 3, "at": "q = (1/7, 0, 1/5)", "equivalent_wavevectors": 4, "frequency_cm-1": 81, "speed_km_per_s": 6.9, "lifetime_ps": 29, "percent_of_heat": 2.6}, {"branch": 3, "at": "q = (1/7, 1/7, 1/5)", "equivalent_wavevectors": 8, "frequency_cm-1": 94, "speed_km_per_s": 6.2, "lifetime_ps": 19, "percent_of_heat": 2.4}, {"branch": 2, "at": "q = (1/7, 0, 0)", "equivalent_wavevectors": 2, "frequency_cm-1": 32, "speed_km_per_s": 4.0, "lifetime_ps": 140, "percent_of_heat": 2.4}, {"branch": 3, "at": "q = (1/7, 1/7, 0)", "equivalent_wavevectors": 4, "frequency_cm-1": 74, "speed_km_per_s": 6.3, "lifetime_ps": 32, "percent_of_heat": 2.3}, {"branch": 3, "at": "q = (0, 1/7, 1/5)", "equivalent_wavevectors": 4, "frequency_cm-1": 80, "speed_km_per_s": 6.7, "lifetime_ps": 27, "percent_of_heat": 2.3}, {"branch": 3, "at": "q = (0, 0, 1/5)", "equivalent_wavevectors": 2, "frequency_cm-1": 52, "speed_km_per_s": 6.5, "lifetime_ps": 49, "percent_of_heat": 2.2}], "heat_capacity_weighted_anharmonic_linewidth_percent_of_frequency": 0.93, "cubic_forces_at_classical_thermal_displacements_percent_of_harmonic": 16, "four_phonon_percent_of_heat_carrying_phonons_scattering": 3, "tunnelling_percent_of_conductivity": 2}, "structure": {"cell": {"a": 5.885, "b": 5.921, "c": 8.516}, "sites": [["Ni", "4a", 0, 0, 0], ["Mn", "4c", 0.25, 0.25, 0.25], ["Mn", "4e", 0, 0.25, 0.6149], ["O", "8h", 0, 0.0324, 0.2468], ["O", "8i", 0.2329, 0.25, 0.027]], "relaxed_in": "r²SCAN+U (U = 2.4 eV on Ni and 1.7 eV on Mn)", "starting_structure": "a calculated one from the Materials Project"}, "ground_state": {"method": "r²SCAN+U", "program": "dft", "energy_above_hull_meV_per_atom": 17, "magnetic_order": "ferrimagnetic"}, "notes_on_the_results": {"notes": ["The conductivity would be 3% higher without four-phonon scattering, and unchanged in the relaxation-time approximation.", "Our own correction for the longest sound waves, which phono3py's mesh samples poorly, gives 15% of the conductivity.", "The grains' walls are taken to scatter every phonon. The conductivity in grains includes 0.35 W/(m K) of tunnelling, which was calculated again with the walls' scattering added to the modes' widths. The values by axis within one grain include tunnelling.", "By the fitted force constants, the lowest optical mode at Γ is 160 cm⁻¹, moving the atoms mostly along b, with 52% of its kinetic energy on Ni, 37% on Mn (32% on Mn2) and 11% on O; and the lowest mode of the waves that double the cell, at q = (0, 1/2, 1/2), is 81 cm⁻¹, with 52% of its kinetic energy on Mn (31% on Mn1 and 21% on Mn2), 29% on O (15% on O2 and 14% on O1) and 18% on Ni. A mode can be low because its atoms are heavy, so these shares needn't show which atom is held most loosely.", "A separate calculation of its harmonic spectrum, by frozen waves, found no imaginary mode at its own wavevectors.", "The remaining notes are on the crystal's structure and ground state.", "The crystal lies 17 meV per atom above another structure of this formula, one built by analogy with a form of NiAl₂O₄, in space group P4_122."]}, "run_times": {"this_property": ["Drawing of randomly displaced supercells: 3 s on 4 vCPUs (AMD EPYC).", "r²SCAN+U single point, 104 runs (spin-polarised): from 13 s (42 atoms, 12 k-points) to 1.7 min (70 atoms, 32 k-points) on 16 vCPUs (AMD EPYC), summing to 48 min.", "PBEsol+U single point, 14 runs (14 atoms, spin-polarised): from 8 s (48 k-points, light settings) to 37 s (384 k-points) on 4 vCPUs, summing to 3.6 min.", "PBEsol+U search for the lowest filling of the orbitals, 2 runs (14 atoms, 16 k-points, spin-polarised, light settings): 5 to 8 s each on 4 vCPUs (AMD EPYC).", "PBEsol+U relaxation (14 atoms, 5×5×5 k-mesh, spin-polarised, 5 steps): 14 s on 16 vCPUs (AMD EPYC).", "PBEsol+U single point with band energies (14 atoms, 245 k-points, bands at 156 k-points, spin-polarised): 18 s on 16 vCPUs (AMD EPYC).", "PBEsol+U single point with band energies, 2 runs (14 atoms, 245 k-points, spin-polarised): 29 s (bands at 22 k-points) and 31 s (bands at 10 k-points) on 4 vCPUs.", "PBEsol+U DFPT permittivity and Born charges with their ground state (14 atoms, 144 k-points, further k-points of its own for the field's response, spin-polarised): 30 s on 16 vCPUs (AMD EPYC).", "phono3py and FourPhonon, phonon Boltzmann transport with three-phonon scattering and randomly sampled four-phonon processes, after a fit of force constants to given forces (14 atoms, 490 three-phonon q-points): 3.9 min on 16 vCPUs (AMD EPYC).", "Together these used 14 vCPU-hours."]}}